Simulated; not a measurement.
{"material": "amorphous Y₀.₉Be₀.₁O₁.₄₅ on GaN", "family": "amorphous insulators on GaN and silicon carbide", "design": {"channel": "GaN", "host": "Y", "guest": "Be", "share": 0.1, "nitrogen": 0}, "what": "one periodic stack of partly crystallised Y₀.₉Be₀.₁O₁.₄₅ and GaN(0001), with two interfaces", "formula": "Be4Ga120Y38H18N120O70", "method": "Quenched from the melt with the learned potential PET-MAD, and partly relaxed in r²SCAN with the channel's inner planes held. The barriers use this stack's line-up, HSE06 edges for the channel, and dielectric-dependent PBE0 edges for the vibrating glass. The channel is two mirrored halves, whose backs are capped with hydrogen and face each other across a gap.", "check_against_measurements": {"summary": "Barriers for holes were compared with 18 photoemission values from three groups, mostly of simple oxides on GaN. A change of insulator within one group's values was 0.63 eV off, against 1.03 eV for predicting no change, but among the metal oxides alone it was hardly better than predicting no change. Barriers for electrons failed the same check (1.6 eV off, no better than no change), and oxynitrides, the interface's own dipole and the other properties are unchecked.", "properties": {"barrier for holes": {"bar": "missed, with an error in a change of 0.63 eV, where 0.5 was allowed and predicting no change gives 1.03", "least_change_taken_as_resolved": "0.65 eV"}}, "failed": {"barrier for electrons": "an error in a change of 1.63 eV, against a bar of 0.50 and 1.60 for predicting no change"}}, "known_limit": "Against 12 measured cases on GaN and SiC, ten of this method's conduction edges were within about 0.8 eV, as often high as low. MgO's was about 3 eV too low, and that of an oxide of Al and Ti 1.5 eV too high. So a change in the barrier for electrons between insulators was no better than predicting none.", "caveats": ["By our own rule, a cell is partly crystallised if its cations' strongest Bragg peak is over half a perfect crystal's. Glassy ones have 0.15 to 0.4 of it, and some lie between.", "The hybrid's gaps of these glasses can miss those of real films by about 2 eV either way. Silica's is 9.9 eV against a measured 8.9 (Afanas'ev and Stesmans, 2000), and MgO's barriers on GaN are 2.3 eV for holes and 0.1 for electrons, against a measured 1.2 and 2.8 (Supardan and colleagues, 2019)."], "quench_ps": 13.8, "partly_crystallised": true, "strongest_bragg_peak_of_the_cations": 0.562, "barriers_ev": {"electrons": 1.404, "holes": 1.16}, "r2scan_gap_at_one_k_point_ev": 2.429, "largest_force_left_ev_angstrom": 0.048, "structure_from_learned_potential": {"lattice_angstrom": [[9.567, 5.524, 0.0], [-9.567, 5.524, 0.0], [0.0, 0.0, 45.492]], "sites_fractional": [["Ga", 0.9998, 0.4994, 0.6153], ["Ga", 0.1639, 0.83, 0.6187], ["Ga", 0.9976, 0.9973, 0.6171], ["Ga", 0.1663, 0.3339, 0.6147], ["Ga", 0.3355, 0.6678, 0.6155], ["Ga", 0.3299, 0.1649, 0.618], ["Ga", 0.5013, 0.5001, 0.6156], ["Ga", 0.6673, 0.8421, 0.6186], ["Ga", 0.4951, 0.9974, 0.6161], ["Ga", 0.6647, 0.3295, 0.6174], ["Ga", 0.8312, 0.6662, 0.6177], ["Ga", 0.8386, 0.1678, 0.6136], ["N", 0.167, 0.6669, 0.603], ["N", 0.328, 0.998, 0.6032], ["N", 0.1649, 0.1655, 0.6028], ["N", 0.3351, 0.5003, 0.6015], ["N", 0.4994, 0.8338, 0.6022], ["N", 0.4985, 0.3313, 0.6032], ["N", 0.6663, 0.671, 0.6039], ["N", 0.8341, 0.999, 0.6018], ["N", 0.6661, 0.1644, 0.6027], ["N", 0.8312, 0.4989, 0.6031], ["N", 0.9991, 0.8304, 0.6033], ["N", 0.0029, 0.3365, 0.6008], ["Ga", 0.167, 0.6674, 0.5598], ["Ga", 0.3321, 0.9995, 0.5601], ["Ga", 0.1665, 0.166, 0.5598], ["Ga", 0.3337, 0.5001, 0.5591], ["Ga", 0.5006, 0.8335, 0.5596], ["Ga", 0.4995, 0.3326, 0.56], ["Ga", 0.6669, 0.6679, 0.5603], ["Ga", 0.8334, 0.9989, 0.5594], ["Ga", 0.6662, 0.1665, 0.5597], ["Ga", 0.8327, 0.5, 0.5599], ["Ga", 0.0001, 0.8328, 0.5602], ["Ga", 0.0007, 0.334, 0.5586], ["N", 0.0, 0.5, 0.5456], ["N", 0.1667, 0.8333, 0.5456], ["N", 0.0, 0.0, 0.5456], ["N", 0.1667, 0.3333, 0.5456], ["N", 0.3333, 0.6667, 0.5456], ["N", 0.3333, 0.1667, 0.5456], ["N", 0.5, 0.5, 0.5456], ["N", 0.6667, 0.8333, 0.5456], ["N", 0.5, 0.0, 0.5456], ["N", 0.6667, 0.3333, 0.5456], ["N", 0.8333, 0.6667, 0.5456], ["N", 0.8333, 0.1667, 0.5456], ["Ga", 0.0, 0.5, 0.5026], ["Ga", 0.1667, 0.8333, 0.5026], ["Ga", 0.0, 0.0, 0.5026], ["Ga", 0.1667, 0.3333, 0.5026], ["Ga", 0.3333, 0.6667, 0.5026], ["Ga", 0.3333, 0.1667, 0.5026], ["Ga", 0.5, 0.5, 0.5026], ["Ga", 0.6667, 0.8333, 0.5026], ["Ga", 0.5, 0.0, 0.5026], ["Ga", 0.6667, 0.3333, 0.5026], ["Ga", 0.8333, 0.6667, 0.5026], ["Ga", 0.8333, 0.1667, 0.5026], ["N", 0.1667, 0.6667, 0.4885], ["N", 0.3333, 1.0, 0.4885], ["N", 0.1667, 0.1667, 0.4885], ["N", 0.3333, 0.5, 0.4885], ["N", 0.5, 0.8333, 0.4885], ["N", 0.5, 0.3333, 0.4885], ["N", 0.6667, 0.6667, 0.4885], ["N", 0.8333, 1.0, 0.4885], ["N", 0.6667, 0.1667, 0.4885], ["N", 0.8333, 0.5, 0.4885], ["N", 0.0, 0.8333, 0.4885], ["N", 1.0, 0.3333, 0.4885], ["Ga", 0.1667, 0.6667, 0.4455], ["Ga", 0.3333, 1.0, 0.4455], ["Ga", 0.1667, 0.1667, 0.4455], ["Ga", 0.3333, 0.5, 0.4455], ["Ga", 0.5, 0.8333, 0.4455], ["Ga", 0.5, 0.3333, 0.4455], ["Ga", 0.6667, 0.6667, 0.4455], ["Ga", 0.8333, 1.0, 0.4455], ["Ga", 0.6667, 0.1667, 0.4455], ["Ga", 0.8333, 0.5, 0.4455], ["Ga", 0.0, 0.8333, 0.4455], ["Ga", 1.0, 0.3333, 0.4455], ["N", 0.0, 0.5, 0.4314], ["N", 0.1667, 0.8333, 0.4314], ["N", 0.0, 0.0, 0.4314], ["N", 0.1667, 0.3333, 0.4314], ["N", 0.3333, 0.6667, 0.4314], ["N", 0.3333, 0.1667, 0.4314], ["N", 0.5, 0.5, 0.4314], ["N", 0.6667, 0.8333, 0.4314], ["N", 0.5, 0.0, 0.4314], ["N", 0.6667, 0.3333, 0.4314], ["N", 0.8333, 0.6667, 0.4314], ["N", 0.8333, 0.1667, 0.4314], ["Ga", 0.0, 0.5, 0.3884], ["Ga", 0.1667, 0.8333, 0.3884], ["Ga", 0.0, 0.0, 0.3884], ["Ga", 0.1667, 0.3333, 0.3884], ["Ga", 0.3333, 0.6667, 0.3884], ["Ga", 0.3333, 0.1667, 0.3884], ["Ga", 0.5, 0.5, 0.3884], ["Ga", 0.6667, 0.8333, 0.3884], ["Ga", 0.5, 0.0, 0.3884], ["Ga", 0.6667, 0.3333, 0.3884], ["Ga", 0.8333, 0.6667, 0.3884], ["Ga", 0.8333, 0.1667, 0.3884], ["N", 0.1667, 0.6667, 0.3743], ["N", 0.3333, 1.0, 0.3743], ["N", 0.1667, 0.1667, 0.3743], ["N", 0.3333, 0.5, 0.3743], ["N", 0.5, 0.8333, 0.3743], ["N", 0.5, 0.3333, 0.3743], ["N", 0.6667, 0.6667, 0.3743], ["N", 0.8333, 1.0, 0.3743], ["N", 0.6667, 0.1667, 0.3743], ["N", 0.8333, 0.5, 0.3743], ["N", 0.0, 0.8333, 0.3743], ["N", 1.0, 0.3333, 0.3743], ["H", 0.3333, 1.0, 0.3519], ["H", 0.1667, 0.1667, 0.3519], ["H", 0.3333, 0.5, 0.3519], ["H", 0.5, 0.8333, 0.3519], ["H", 0.6667, 0.6667, 0.3519], ["H", 0.6667, 0.1667, 0.3519], ["H", 0.8333, 0.5, 0.3519], ["H", 0.0, 0.8333, 0.3519], ["H", 1.0, 0.3333, 0.3519], ["Ga", 0.0043, 0.5012, 0.9999], ["Ga", 0.17, 0.8317, 0.0005], ["Ga", 0.0131, 0.9987, 0.0004], ["Ga", 0.1596, 0.3223, 0.0003], ["Ga", 0.3421, 0.6611, 0.9984], ["Ga", 0.3357, 0.17, 0.0001], ["Ga", 0.5091, 0.503, 1.0], ["Ga", 0.6812, 0.842, 0.9988], ["Ga", 0.494, 0.9932, 0.9984], ["Ga", 0.6692, 0.3297, 0.9975], ["Ga", 0.8344, 0.6655, 0.0078], ["Ga", 0.8326, 0.1686, 0.9987], ["N", 0.1759, 0.6659, 0.0134], ["N", 0.333, 0.0009, 0.0142], ["N", 0.171, 0.1658, 0.0158], ["N", 0.3343, 0.4922, 0.0127], ["N", 0.5061, 0.8306, 0.0126], ["N", 0.507, 0.3352, 0.0135], ["N", 0.6709, 0.672, 0.0153], ["N", 0.8453, 0.0066, 0.0134], ["N", 0.6633, 0.1625, 0.0131], ["N", 0.8336, 0.4969, 0.0137], ["N", 0.0029, 0.8291, 0.0155], ["N", 0.9979, 0.3335, 0.0143], ["Ga", 0.1684, 0.6665, 0.0566], ["Ga", 0.3339, 0.0007, 0.0568], ["Ga", 0.1677, 0.167, 0.0577], ["Ga", 0.333, 0.4988, 0.0564], ["Ga", 0.5006, 0.8331, 0.0561], ["Ga", 0.5011, 0.3333, 0.0565], ["Ga", 0.6655, 0.6677, 0.0582], ["Ga", 0.8351, 0.0014, 0.0564], ["Ga", 0.6659, 0.1658, 0.0562], ["Ga", 0.8329, 0.4971, 0.0576], ["Ga", 0.002, 0.8347, 0.0584], ["Ga", 0.9993, 0.3326, 0.0569], ["N", 0.0, 0.5, 0.0712], ["N", 0.1667, 0.8333, 0.0712], ["N", 0.0, 0.0, 0.0712], ["N", 0.1667, 0.3333, 0.0712], ["N", 0.3333, 0.6667, 0.0712], ["N", 0.3333, 0.1667, 0.0712], ["N", 0.5, 0.5, 0.0712], ["N", 0.6667, 0.8333, 0.0712], ["N", 0.5, 0.0, 0.0712], ["N", 0.6667, 0.3333, 0.0712], ["N", 0.8333, 0.6667, 0.0712], ["N", 0.8333, 0.1667, 0.0712], ["Ga", 0.0, 0.5, 0.1142], ["Ga", 0.1667, 0.8333, 0.1142], ["Ga", 0.0, 0.0, 0.1142], ["Ga", 0.1667, 0.3333, 0.1142], ["Ga", 0.3333, 0.6667, 0.1142], ["Ga", 0.3333, 0.1667, 0.1142], ["Ga", 0.5, 0.5, 0.1142], ["Ga", 0.6667, 0.8333, 0.1142], ["Ga", 0.5, 0.0, 0.1142], ["Ga", 0.6667, 0.3333, 0.1142], ["Ga", 0.8333, 0.6667, 0.1142], ["Ga", 0.8333, 0.1667, 0.1142], ["N", 0.1667, 0.6667, 0.1283], ["N", 0.3333, 1.0, 0.1283], ["N", 0.1667, 0.1667, 0.1283], ["N", 0.3333, 0.5, 0.1283], ["N", 0.5, 0.8333, 0.1283], ["N", 0.5, 0.3333, 0.1283], ["N", 0.6667, 0.6667, 0.1283], ["N", 0.8333, 1.0, 0.1283], ["N", 0.6667, 0.1667, 0.1283], ["N", 0.8333, 0.5, 0.1283], ["N", 0.0, 0.8333, 0.1283], ["N", 1.0, 0.3333, 0.1283], ["Ga", 0.1667, 0.6667, 0.1713], ["Ga", 0.3333, 1.0, 0.1713], ["Ga", 0.1667, 0.1667, 0.1713], ["Ga", 0.3333, 0.5, 0.1713], ["Ga", 0.5, 0.8333, 0.1713], ["Ga", 0.5, 0.3333, 0.1713], ["Ga", 0.6667, 0.6667, 0.1713], ["Ga", 0.8333, 1.0, 0.1713], ["Ga", 0.6667, 0.1667, 0.1713], ["Ga", 0.8333, 0.5, 0.1713], ["Ga", 0.0, 0.8333, 0.1713], ["Ga", 1.0, 0.3333, 0.1713], ["N", 0.0, 0.5, 0.1853], ["N", 0.1667, 0.8333, 0.1853], ["N", 0.0, 0.0, 0.1853], ["N", 0.1667, 0.3333, 0.1853], ["N", 0.3333, 0.6667, 0.1853], ["N", 0.3333, 0.1667, 0.1853], ["N", 0.5, 0.5, 0.1853], ["N", 0.6667, 0.8333, 0.1853], ["N", 0.5, 0.0, 0.1853], ["N", 0.6667, 0.3333, 0.1853], ["N", 0.8333, 0.6667, 0.1853], ["N", 0.8333, 0.1667, 0.1853], ["Ga", 0.0, 0.5, 0.2284], ["Ga", 0.1667, 0.8333, 0.2284], ["Ga", 0.0, 0.0, 0.2284], ["Ga", 0.1667, 0.3333, 0.2284], ["Ga", 0.3333, 0.6667, 0.2284], ["Ga", 0.3333, 0.1667, 0.2284], ["Ga", 0.5, 0.5, 0.2284], ["Ga", 0.6667, 0.8333, 0.2284], ["Ga", 0.5, 0.0, 0.2284], ["Ga", 0.6667, 0.3333, 0.2284], ["Ga", 0.8333, 0.6667, 0.2284], ["Ga", 0.8333, 0.1667, 0.2284], ["N", 0.1667, 0.6667, 0.2424], ["N", 0.3333, 1.0, 0.2424], ["N", 0.1667, 0.1667, 0.2424], ["N", 0.3333, 0.5, 0.2424], ["N", 0.5, 0.8333, 0.2424], ["N", 0.5, 0.3333, 0.2424], ["N", 0.6667, 0.6667, 0.2424], ["N", 0.8333, 1.0, 0.2424], ["N", 0.6667, 0.1667, 0.2424], ["N", 0.8333, 0.5, 0.2424], ["N", 0.0, 0.8333, 0.2424], ["N", 1.0, 0.3333, 0.2424], ["H", 0.3333, 1.0, 0.2649], ["H", 0.1667, 0.1667, 0.2649], ["H", 0.3333, 0.5, 0.2649], ["H", 0.5, 0.8333, 0.2649], ["H", 0.6667, 0.6667, 0.2649], ["H", 0.6667, 0.1667, 0.2649], ["H", 0.8333, 0.5, 0.2649], ["H", 0.0, 0.8333, 0.2649], ["H", 1.0, 0.3333, 0.2649], ["O", 0.1603, 0.8226, 0.9606], ["O", 0.6426, 0.8863, 0.8368], ["Y", 0.4908, 0.5009, 0.8656], ["Be", 0.3321, 0.4953, 0.6584], ["O", 0.7678, 0.2609, 0.8938], ["O", 0.527, 0.5296, 0.7697], ["Y", 0.6152, 0.1786, 0.7525], ["Y", 0.3233, 0.4722, 0.7461], ["Y", 0.6205, 0.0915, 0.9295], ["Y", 0.9804, 0.8286, 0.6876], ["Y", 0.9738, 0.8744, 0.7996], ["O", 0.1123, 0.9733, 0.8933], ["Y", 0.2247, 0.1217, 0.7526], ["O", 0.0193, 0.0511, 0.7729], ["O", 0.0082, 0.5417, 0.8453], ["O", 0.7205, 0.8569, 0.9589], ["O", 0.5641, 0.5378, 0.9611], ["O", 0.0312, 0.1912, 0.8984], ["O", 0.0054, 0.5176, 0.9602], ["O", 0.1012, 0.2688, 0.962], ["O", 0.6204, 0.5591, 0.8267], ["Y", 0.784, 0.9125, 0.8702], ["O", 0.5168, 0.1565, 0.7093], ["O", 0.337, 0.1937, 0.96], ["Be", 0.9288, 0.3278, 0.6685], ["Y", 0.835, 0.9966, 0.7443], ["Y", 0.3304, 0.9686, 0.8076], ["O", 0.8055, 0.1534, 0.9582], ["O", 0.9481, 0.0257, 0.8359], ["O", 0.1655, 0.891, 0.7731], ["O", 0.9972, 0.1836, 0.7187], ["O", 0.0017, 0.9921, 0.6571], ["O", 0.4024, 0.466, 0.9106], ["Y", 0.1786, 0.63, 0.6867], ["Y", 0.8604, 0.4471, 0.9236], ["Y", 0.8183, 0.4857, 0.686], ["O", 0.6471, 0.9903, 0.7233], ["O", 0.3328, 0.6353, 0.656], ["O", 0.8097, 0.8082, 0.7165], ["Y", 0.4852, 0.3259, 0.6876], ["Y", 0.5721, 0.2406, 0.8671], ["Be", 0.9982, 0.3245, 0.718], ["O", 0.5111, 0.9769, 0.7804], ["O", 0.4578, 0.9678, 0.959], ["O", 0.6245, 0.9155, 0.9014], ["O", 0.265, 0.7758, 0.8344], ["O", 0.9839, 0.6481, 0.7139], ["O", 0.6581, 0.3224, 0.6579], ["Y", 0.0249, 0.2329, 0.7982], ["Y", 0.5042, 0.358, 0.7992], ["O", 0.6685, 0.874, 0.6585], ["O", 0.6559, 0.513, 0.7073], ["Y", 0.735, 0.6133, 0.7516], ["O", 0.3144, 0.3005, 0.7167], ["O", 0.054, 0.4828, 0.7843], ["O", 0.6954, 0.7026, 0.8905], ["O", 0.1333, 0.4712, 0.7211], ["Y", 0.8587, 0.4475, 0.8062], ["Y", 0.197, 0.6811, 0.9372], ["O", 0.0442, 0.9887, 0.9611], ["Y", 0.1888, 0.3838, 0.9241], ["O", 0.8676, 0.3149, 0.7005], ["O", 0.1443, 0.9439, 0.8339], ["O", 0.3603, 0.6584, 0.7794], ["Y", 0.0927, 0.6752, 0.7558], ["Y", 0.1315, 0.1757, 0.6841], ["Y", 0.6762, 0.0812, 0.815], ["O", 0.9923, 0.48, 0.6567], ["O", 0.7551, 0.8111, 0.7781], ["O", 0.4116, 0.6317, 0.8471], ["Y", 0.5609, 0.6969, 0.9328], ["Y", 0.6258, 0.6951, 0.6861], ["Y", 0.0983, 0.7686, 0.868], ["O", 0.3964, 0.2785, 0.8493], ["O", 0.4621, 0.1486, 0.9097], ["O", 0.4956, 0.0332, 0.846], ["Y", 0.6756, 0.0784, 0.68], ["O", 0.4816, 0.9907, 0.6563], ["O", 0.9125, 0.6421, 0.8993], ["O", 0.8205, 0.6606, 0.6584], ["O", 0.6453, 0.2859, 0.8208], ["O", 0.8721, 0.2569, 0.8274], ["O", 0.3494, 0.6346, 0.9562], ["O", 0.1575, 0.0084, 0.7093], ["O", 0.4752, 0.4973, 0.6574], ["Y", 0.2118, 0.5657, 0.8209], ["O", 0.2707, 0.8153, 0.8984], ["O", 0.283, 0.8039, 0.7191], ["O", 0.1901, 0.359, 0.6557], ["O", 0.6484, 0.4475, 0.8937], ["Y", 0.9745, 0.3383, 0.8682], ["O", 0.6784, 0.3319, 0.9561], ["Y", 0.5068, 0.3502, 0.9342], ["Y", 0.5632, 0.6965, 0.8043], ["Y", 0.3274, 0.9848, 0.687], ["O", 0.9146, 0.6569, 0.7828], ["O", 0.8689, 0.1885, 0.6535], ["Y", 0.2424, 0.0032, 0.9321], ["Y", 0.1544, 0.1281, 0.8593], ["O", 0.8075, 0.1504, 0.7731], ["O", 0.1458, 0.345, 0.8404], ["O", 0.4635, 0.6576, 0.7172], ["O", 0.2473, 0.3083, 0.7803], ["O", 0.0838, 0.4883, 0.9065], ["O", 0.6983, 0.3969, 0.7661], ["Be", 0.7627, 0.6071, 0.8936], ["Y", 0.441, 0.836, 0.8659], ["O", 0.4144, 0.1585, 0.7755], ["Y", 0.4575, 0.8204, 0.7434], ["Y", 0.9283, 0.0646, 0.9406], ["O", 0.3213, 0.1609, 0.6589], ["O", 0.1571, 0.8079, 0.66]]}, "structure_after_r2scan": {"lattice_angstrom": [[9.567, 5.524, 0.0], [-9.567, 5.524, 0.0], [0.0, 0.0, 45.492]], "sites_fractional": [["Ga", 0.9982, 0.4993, 0.6156], ["Ga", 0.1625, 0.8302, 0.6189], ["Ga", 0.9966, 0.9977, 0.6172], ["Ga", 0.1652, 0.3343, 0.6148], ["Ga", 0.3342, 0.6682, 0.6156], ["Ga", 0.3285, 0.1651, 0.6182], ["Ga", 0.5002, 0.5005, 0.6157], ["Ga", 0.6662, 0.8425, 0.6186], ["Ga", 0.4939, 0.9977, 0.6164], ["Ga", 0.6632, 0.33, 0.6177], ["Ga", 0.8299, 0.6666, 0.6179], ["Ga", 0.8374, 0.1683, 0.6139], ["N", 0.1655, 0.6668, 0.6031], ["N", 0.3269, 0.9983, 0.6033], ["N", 0.1639, 0.1659, 0.6029], ["N", 0.3341, 0.5007, 0.6015], ["N", 0.4982, 0.8342, 0.6023], ["N", 0.4972, 0.3316, 0.6033], ["N", 0.6653, 0.6713, 0.6039], ["N", 0.8333, 0.9997, 0.6019], ["N", 0.665, 0.1648, 0.6029], ["N", 0.8301, 0.4992, 0.6033], ["N", 0.9981, 0.8308, 0.6034], ["N", 0.0019, 0.3369, 0.601], ["Ga", 0.1667, 0.6673, 0.5599], ["Ga", 0.3319, 0.9996, 0.5603], ["Ga", 0.1664, 0.1661, 0.56], ["Ga", 0.3336, 0.5002, 0.5592], ["Ga", 0.5004, 0.8337, 0.5597], ["Ga", 0.4994, 0.3327, 0.5601], ["Ga", 0.6669, 0.6681, 0.5604], ["Ga", 0.8333, 0.9991, 0.5595], ["Ga", 0.666, 0.1665, 0.5599], ["Ga", 0.8325, 0.5, 0.5601], ["Ga", 0.0001, 0.8329, 0.5604], ["Ga", 0.0007, 0.3342, 0.5587], ["N", 0.0, 0.5, 0.5456], ["N", 0.1667, 0.8333, 0.5456], ["N", 0.0, 0.0, 0.5456], ["N", 0.1667, 0.3333, 0.5456], ["N", 0.3333, 0.6667, 0.5456], ["N", 0.3333, 0.1667, 0.5456], ["N", 0.5, 0.5, 0.5456], ["N", 0.6667, 0.8333, 0.5456], ["N", 0.5, 0.0, 0.5456], ["N", 0.6667, 0.3333, 0.5456], ["N", 0.8333, 0.6667, 0.5456], ["N", 0.8333, 0.1667, 0.5456], ["Ga", 0.0, 0.5, 0.5026], ["Ga", 0.1667, 0.8333, 0.5026], ["Ga", 0.0, 0.0, 0.5026], ["Ga", 0.1667, 0.3333, 0.5026], ["Ga", 0.3333, 0.6667, 0.5026], ["Ga", 0.3333, 0.1667, 0.5026], ["Ga", 0.5, 0.5, 0.5026], ["Ga", 0.6667, 0.8333, 0.5026], ["Ga", 0.5, 0.0, 0.5026], ["Ga", 0.6667, 0.3333, 0.5026], ["Ga", 0.8333, 0.6667, 0.5026], ["Ga", 0.8333, 0.1667, 0.5026], ["N", 0.1667, 0.6667, 0.4885], ["N", 0.3333, 1.0, 0.4885], ["N", 0.1667, 0.1667, 0.4885], ["N", 0.3333, 0.5, 0.4885], ["N", 0.5, 0.8333, 0.4885], ["N", 0.5, 0.3333, 0.4885], ["N", 0.6667, 0.6667, 0.4885], ["N", 0.8333, 1.0, 0.4885], ["N", 0.6667, 0.1667, 0.4885], ["N", 0.8333, 0.5, 0.4885], ["N", 0.0, 0.8333, 0.4885], ["N", 1.0, 0.3333, 0.4885], ["Ga", 0.1667, 0.6667, 0.4455], ["Ga", 0.3333, 1.0, 0.4455], ["Ga", 0.1667, 0.1667, 0.4455], ["Ga", 0.3333, 0.5, 0.4455], ["Ga", 0.5, 0.8333, 0.4455], ["Ga", 0.5, 0.3333, 0.4455], ["Ga", 0.6667, 0.6667, 0.4455], ["Ga", 0.8333, 1.0, 0.4455], ["Ga", 0.6667, 0.1667, 0.4455], ["Ga", 0.8333, 0.5, 0.4455], ["Ga", 0.0, 0.8333, 0.4455], ["Ga", 1.0, 0.3333, 0.4455], ["N", 0.0, 0.5, 0.4314], ["N", 0.1667, 0.8333, 0.4314], ["N", 0.0, 0.0, 0.4314], ["N", 0.1667, 0.3333, 0.4314], ["N", 0.3333, 0.6667, 0.4314], ["N", 0.3333, 0.1667, 0.4314], ["N", 0.5, 0.5, 0.4314], ["N", 0.6667, 0.8333, 0.4314], ["N", 0.5, 0.0, 0.4314], ["N", 0.6667, 0.3333, 0.4314], ["N", 0.8333, 0.6667, 0.4314], ["N", 0.8333, 0.1667, 0.4314], ["Ga", 0.0, 0.5, 0.3884], ["Ga", 0.1667, 0.8333, 0.3884], ["Ga", 0.0, 0.0, 0.3884], ["Ga", 0.1667, 0.3333, 0.3884], ["Ga", 0.3333, 0.6667, 0.3884], ["Ga", 0.3333, 0.1667, 0.3884], ["Ga", 0.5, 0.5, 0.3884], ["Ga", 0.6667, 0.8333, 0.3884], ["Ga", 0.5, 0.0, 0.3884], ["Ga", 0.6667, 0.3333, 0.3884], ["Ga", 0.8333, 0.6667, 0.3884], ["Ga", 0.8333, 0.1667, 0.3884], ["N", 0.1667, 0.6667, 0.3743], ["N", 0.3333, 1.0, 0.3743], ["N", 0.1667, 0.1667, 0.3743], ["N", 0.3333, 0.5, 0.3743], ["N", 0.5, 0.8333, 0.3743], ["N", 0.5, 0.3333, 0.3743], ["N", 0.6667, 0.6667, 0.3743], ["N", 0.8333, 1.0, 0.3743], ["N", 0.6667, 0.1667, 0.3743], ["N", 0.8333, 0.5, 0.3743], ["N", 0.0, 0.8333, 0.3743], ["N", 1.0, 0.3333, 0.3743], ["H", 0.3333, 1.0, 0.3519], ["H", 0.1667, 0.1667, 0.3519], ["H", 0.3333, 0.5, 0.3519], ["H", 0.5, 0.8333, 0.3519], ["H", 0.6667, 0.6667, 0.3519], ["H", 0.6667, 0.1667, 0.3519], ["H", 0.8333, 0.5, 0.3519], ["H", 0.0, 0.8333, 0.3519], ["H", 1.0, 0.3333, 0.3519], ["Ga", 0.002, 0.5021, 0.9998], ["Ga", 0.1687, 0.8328, 0.0006], ["Ga", 0.0111, 0.9991, 0.0003], ["Ga", 0.1578, 0.323, 0.0002], ["Ga", 0.3399, 0.6618, 0.9983], ["Ga", 0.334, 0.1707, 0.0001], ["Ga", 0.5075, 0.5042, 0.0], ["Ga", 0.679, 0.8425, 0.9988], ["Ga", 0.4927, 0.9945, 0.9984], ["Ga", 0.6677, 0.3307, 0.9975], ["Ga", 0.8331, 0.6664, 0.0073], ["Ga", 0.8309, 0.1695, 0.9987], ["N", 0.1742, 0.6665, 0.0134], ["N", 0.3318, 0.0019, 0.0143], ["N", 0.1694, 0.1665, 0.0157], ["N", 0.3326, 0.493, 0.0127], ["N", 0.5043, 0.8313, 0.0126], ["N", 0.5057, 0.3362, 0.0135], ["N", 0.67, 0.673, 0.0153], ["N", 0.8436, 0.0074, 0.0134], ["N", 0.6621, 0.1637, 0.0132], ["N", 0.8318, 0.4978, 0.0139], ["N", 0.0018, 0.8298, 0.0155], ["N", 0.9966, 0.3345, 0.0142], ["Ga", 0.1683, 0.6666, 0.0565], ["Ga", 0.3338, 0.0009, 0.0568], ["Ga", 0.1675, 0.167, 0.0575], ["Ga", 0.3327, 0.4988, 0.0563], ["Ga", 0.5004, 0.8332, 0.056], ["Ga", 0.501, 0.3334, 0.0564], ["Ga", 0.6655, 0.6679, 0.058], ["Ga", 0.835, 0.0016, 0.0563], ["Ga", 0.6658, 0.166, 0.0562], ["Ga", 0.8327, 0.4975, 0.0575], ["Ga", 0.0018, 0.8347, 0.0582], ["Ga", 0.9992, 0.3328, 0.0568], ["N", 0.0, 0.5, 0.0712], ["N", 0.1667, 0.8333, 0.0712], ["N", 0.0, 0.0, 0.0712], ["N", 0.1667, 0.3333, 0.0712], ["N", 0.3333, 0.6667, 0.0712], ["N", 0.3333, 0.1667, 0.0712], ["N", 0.5, 0.5, 0.0712], ["N", 0.6667, 0.8333, 0.0712], ["N", 0.5, 0.0, 0.0712], ["N", 0.6667, 0.3333, 0.0712], ["N", 0.8333, 0.6667, 0.0712], ["N", 0.8333, 0.1667, 0.0712], ["Ga", 0.0, 0.5, 0.1142], ["Ga", 0.1667, 0.8333, 0.1142], ["Ga", 0.0, 0.0, 0.1142], ["Ga", 0.1667, 0.3333, 0.1142], ["Ga", 0.3333, 0.6667, 0.1142], ["Ga", 0.3333, 0.1667, 0.1142], ["Ga", 0.5, 0.5, 0.1142], ["Ga", 0.6667, 0.8333, 0.1142], ["Ga", 0.5, 0.0, 0.1142], ["Ga", 0.6667, 0.3333, 0.1142], ["Ga", 0.8333, 0.6667, 0.1142], ["Ga", 0.8333, 0.1667, 0.1142], ["N", 0.1667, 0.6667, 0.1283], ["N", 0.3333, 1.0, 0.1283], ["N", 0.1667, 0.1667, 0.1283], ["N", 0.3333, 0.5, 0.1283], ["N", 0.5, 0.8333, 0.1283], ["N", 0.5, 0.3333, 0.1283], ["N", 0.6667, 0.6667, 0.1283], ["N", 0.8333, 1.0, 0.1283], ["N", 0.6667, 0.1667, 0.1283], ["N", 0.8333, 0.5, 0.1283], ["N", 0.0, 0.8333, 0.1283], ["N", 1.0, 0.3333, 0.1283], ["Ga", 0.1667, 0.6667, 0.1713], ["Ga", 0.3333, 1.0, 0.1713], ["Ga", 0.1667, 0.1667, 0.1713], ["Ga", 0.3333, 0.5, 0.1713], ["Ga", 0.5, 0.8333, 0.1713], ["Ga", 0.5, 0.3333, 0.1713], ["Ga", 0.6667, 0.6667, 0.1713], ["Ga", 0.8333, 1.0, 0.1713], ["Ga", 0.6667, 0.1667, 0.1713], ["Ga", 0.8333, 0.5, 0.1713], ["Ga", 0.0, 0.8333, 0.1713], ["Ga", 1.0, 0.3333, 0.1713], ["N", 0.0, 0.5, 0.1853], ["N", 0.1667, 0.8333, 0.1853], ["N", 0.0, 0.0, 0.1853], ["N", 0.1667, 0.3333, 0.1853], ["N", 0.3333, 0.6667, 0.1853], ["N", 0.3333, 0.1667, 0.1853], ["N", 0.5, 0.5, 0.1853], ["N", 0.6667, 0.8333, 0.1853], ["N", 0.5, 0.0, 0.1853], ["N", 0.6667, 0.3333, 0.1853], ["N", 0.8333, 0.6667, 0.1853], ["N", 0.8333, 0.1667, 0.1853], ["Ga", 0.0, 0.5, 0.2284], ["Ga", 0.1667, 0.8333, 0.2284], ["Ga", 0.0, 0.0, 0.2284], ["Ga", 0.1667, 0.3333, 0.2284], ["Ga", 0.3333, 0.6667, 0.2284], ["Ga", 0.3333, 0.1667, 0.2284], ["Ga", 0.5, 0.5, 0.2284], ["Ga", 0.6667, 0.8333, 0.2284], ["Ga", 0.5, 0.0, 0.2284], ["Ga", 0.6667, 0.3333, 0.2284], ["Ga", 0.8333, 0.6667, 0.2284], ["Ga", 0.8333, 0.1667, 0.2284], ["N", 0.1667, 0.6667, 0.2424], ["N", 0.3333, 1.0, 0.2424], ["N", 0.1667, 0.1667, 0.2424], ["N", 0.3333, 0.5, 0.2424], ["N", 0.5, 0.8333, 0.2424], ["N", 0.5, 0.3333, 0.2424], ["N", 0.6667, 0.6667, 0.2424], ["N", 0.8333, 1.0, 0.2424], ["N", 0.6667, 0.1667, 0.2424], ["N", 0.8333, 0.5, 0.2424], ["N", 0.0, 0.8333, 0.2424], ["N", 1.0, 0.3333, 0.2424], ["H", 0.3333, 1.0, 0.2649], ["H", 0.1667, 0.1667, 0.2649], ["H", 0.3333, 0.5, 0.2649], ["H", 0.5, 0.8333, 0.2649], ["H", 0.6667, 0.6667, 0.2649], ["H", 0.6667, 0.1667, 0.2649], ["H", 0.8333, 0.5, 0.2649], ["H", 0.0, 0.8333, 0.2649], ["H", 1.0, 0.3333, 0.2649], ["O", 0.159, 0.8248, 0.9608], ["O", 0.6371, 0.8886, 0.8371], ["Y", 0.4863, 0.5021, 0.8656], ["Be", 0.3304, 0.4971, 0.6582], ["O", 0.7633, 0.262, 0.8937], ["O", 0.5228, 0.5323, 0.7699], ["Y", 0.6111, 0.1802, 0.7526], ["Y", 0.3186, 0.4735, 0.7464], ["Y", 0.618, 0.094, 0.9293], ["Y", 0.9769, 0.8301, 0.688], ["Y", 0.971, 0.8754, 0.7997], ["O", 0.114, 0.9764, 0.8932], ["Y", 0.2209, 0.1234, 0.7528], ["O", 0.0158, 0.0531, 0.7735], ["O", 0.0066, 0.5418, 0.8453], ["O", 0.715, 0.857, 0.9589], ["O", 0.5598, 0.5398, 0.9612], ["O", 0.0261, 0.1905, 0.8984], ["O", 0.9981, 0.5199, 0.9603], ["O", 0.0985, 0.2702, 0.962], ["O", 0.6171, 0.5618, 0.8268], ["Y", 0.7789, 0.9146, 0.8702], ["O", 0.5115, 0.1578, 0.7096], ["O", 0.3346, 0.1943, 0.9601], ["Be", 0.9239, 0.3288, 0.669], ["Y", 0.8313, 0.9977, 0.7448], ["Y", 0.3269, 0.9702, 0.8077], ["O", 0.8023, 0.1536, 0.9583], ["O", 0.9435, 0.0217, 0.8365], ["O", 0.1616, 0.8921, 0.7733], ["O", 0.9939, 0.1854, 0.7193], ["O", 0.0003, 0.9938, 0.6572], ["O", 0.3982, 0.4668, 0.9107], ["Y", 0.1761, 0.632, 0.6869], ["Y", 0.8548, 0.4483, 0.9233], ["Y", 0.8146, 0.4873, 0.6863], ["O", 0.6432, 0.9902, 0.7235], ["O", 0.3303, 0.6364, 0.656], ["O", 0.8056, 0.8099, 0.7166], ["Y", 0.4815, 0.3273, 0.6878], ["Y", 0.5677, 0.2425, 0.8671], ["Be", 0.9932, 0.3256, 0.7185], ["O", 0.507, 0.9773, 0.7805], ["O", 0.4566, 0.973, 0.9592], ["O", 0.6197, 0.9167, 0.9017], ["O", 0.262, 0.778, 0.8348], ["O", 0.9812, 0.6501, 0.7139], ["O", 0.655, 0.3248, 0.658], ["Y", 0.0215, 0.237, 0.7979], ["Y", 0.5002, 0.3597, 0.7992], ["O", 0.6665, 0.8746, 0.6584], ["O", 0.6523, 0.5145, 0.7076], ["Y", 0.7309, 0.6146, 0.7519], ["O", 0.3106, 0.3023, 0.7169], ["O", 0.0504, 0.4805, 0.7846], ["O", 0.6918, 0.7051, 0.8906], ["O", 0.1276, 0.4733, 0.7214], ["Y", 0.8557, 0.4488, 0.8064], ["Y", 0.1903, 0.6799, 0.9372], ["O", 0.0383, 0.9884, 0.961], ["Y", 0.1841, 0.3827, 0.9238], ["O", 0.8623, 0.315, 0.7009], ["O", 0.1423, 0.9464, 0.8337], ["O", 0.3557, 0.6596, 0.7794], ["Y", 0.0896, 0.6755, 0.7559], ["Y", 0.1284, 0.1772, 0.6844], ["Y", 0.6714, 0.0837, 0.8152], ["O", 0.9888, 0.4806, 0.657], ["O", 0.7519, 0.8125, 0.7782], ["O", 0.4086, 0.6338, 0.8472], ["Y", 0.5559, 0.6986, 0.9326], ["Y", 0.6221, 0.6959, 0.6863], ["Y", 0.0972, 0.7731, 0.868], ["O", 0.3936, 0.281, 0.8492], ["O", 0.4596, 0.1512, 0.9098], ["O", 0.4909, 0.0352, 0.8463], ["Y", 0.6728, 0.0769, 0.6801], ["O", 0.4796, 0.9927, 0.6565], ["O", 0.9104, 0.6452, 0.899], ["O", 0.8183, 0.6617, 0.6586], ["O", 0.642, 0.2866, 0.8208], ["O", 0.8679, 0.2565, 0.8277], ["O", 0.3444, 0.6361, 0.9563], ["O", 0.1538, 0.0101, 0.7094], ["O", 0.4733, 0.4991, 0.6573], ["Y", 0.2086, 0.5678, 0.8212], ["O", 0.2672, 0.8154, 0.8987], ["O", 0.2795, 0.8049, 0.7193], ["O", 0.1891, 0.3602, 0.6557], ["O", 0.646, 0.4504, 0.8941], ["Y", 0.9713, 0.3389, 0.8682], ["O", 0.6746, 0.3331, 0.9561], ["Y", 0.5032, 0.3519, 0.9343], ["Y", 0.5595, 0.6989, 0.8044], ["Y", 0.3239, 0.9863, 0.6872], ["O", 0.9121, 0.6572, 0.7828], ["O", 0.866, 0.1902, 0.6538], ["Y", 0.2425, 0.0044, 0.932], ["Y", 0.1508, 0.1285, 0.8591], ["O", 0.803, 0.1526, 0.7732], ["O", 0.1423, 0.3459, 0.8405], ["O", 0.4582, 0.6574, 0.7172], ["O", 0.2443, 0.3096, 0.7804], ["O", 0.077, 0.4865, 0.907], ["O", 0.6935, 0.3983, 0.7664], ["Be", 0.7598, 0.6104, 0.8935], ["Y", 0.4375, 0.8381, 0.8662], ["O", 0.4107, 0.16, 0.7757], ["Y", 0.4539, 0.8211, 0.7435], ["Y", 0.9237, 0.0643, 0.9405], ["O", 0.3185, 0.1615, 0.6591], ["O", 0.1547, 0.8088, 0.6602]]}, "definitions": "The barrier for holes is the channel's valence edge less the insulator's, and that for electrons is the insulator's conduction edge less the channel's. By our own rule, the glass's valence edge passes over one filled level for every 20 anions, which in oxides usually puts it 0.2 to 0.7 eV under the highest, and with nitrogen can put it further. Its conduction edge passes over up to as many empty levels that are spread over fewer than ten atoms.", "run_times": ["r²SCAN and HSE06 on the channel's crystal (4 atoms): 11 s on 16 vCPUs (Intel Xeon).", "melt, quench and vibrations of the glass with PET-MAD, 6 runs (98 atoms): 965 to 1,027 s each on 4 vCPUs (Intel Xeon).", "r²SCAN relaxation of the glass in the DFT code, 6 runs (98 atoms): 163 to 1,321 s each on 16 vCPUs (AMD EPYC, Intel Xeon).", "levels of the glass in the DFT code, once with HSE06 and twice with dielectric-dependent PBE0, 6 runs (98 atoms): 182 to 1,162 s each on 16 vCPUs (AMD EPYC, Intel Xeon).", "melt and quench of the insulator on the channel with PET-MAD, 10 runs (280 atoms): 864 to 1,283 s each on 16 vCPUs (AMD EPYC, Intel Xeon).", "r²SCAN relaxation of the stack in the DFT code, 10 runs (370 atoms): 314 to 1,028 s each on 16 vCPUs (AMD EPYC, Intel Xeon)."]}